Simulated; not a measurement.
{"formula": "InTe", "space_group": "P4/m", "property": "plasma frequency and Fermi velocity", "method": {"name": "r²SCAN+rVV10", "program": "The DFT code and BoltzTraP2 26.3.1", "known_error": "In our tests on 28 metals, its plasma frequencies missed the measured ones by 13% in the median and were mostly too high, most of all in the magnets Fe and FeSn, at 1.7 and 2.6 times the measured."}, "notes": ["BoltzTraP2 interpolated the bands from 961 irreducible k-points. The sums over the Fermi surface are at 300 K, without spin–orbit coupling. The plasma frequency is Drude's, unscreened. All electrons are taken to have one mean free path λ, which isn't calculated. Correlations that make electrons heavier are left out."], "caution": "Some of these results are doubtful; see the notes after them.", "structure": {"cell": {"a": 11.716, "c": 4.241}, "sites": [["In", "4j", 0.0323, 0.3863, 0], ["In", "4k", 0.2639, 0.6115, 0.5], ["Te", "4j", 0.2744, 0.4105, 0], ["Te", "4k", 0.0494, 0.7501, 0.5]], "relaxed_in": "r²SCAN+rVV10", "starting_structure": "a calculated one from the Alexandria database"}, "values": {"plasma_frequency_eV": 2.45, "rms_fermi_velocity_1e5_m_per_s": 5.66, "resistivity_times_mean_free_path_1e-16_ohm_m2": 49.7, "lowest_plasma_frequency_eV": 0.77, "highest_plasma_frequency_eV": 4.1, "resistivity_times_mean_free_path_along_best_axis_1e-16_ohm_m2": 18.3, "resistivity_times_mean_free_path_along_worst_axis_1e-16_ohm_m2": 345}, "ground_state": {"method": "r²SCAN+rVV10", "program": "dft", "energy_above_hull_meV_per_atom": 128, "magnetic_order": "none"}, "notes_on_the_results": {"notes": ["The plasma frequency is 0.77 eV in the ab plane and 4.10 along c, with a root mean square of 2.45. On their own k-mesh, these sums have 0.26 states per eV and atom at the Fermi level.", "The resistivity times λ is 345 × 10⁻¹⁶ Ω m² in the ab plane and 18.3 along c, with a harmonic mean of 49.7.", "Its free electrons move almost only along one direction. Such a metal often opens a gap by a Peierls distortion, which needs a larger cell or less symmetry than the relaxation allows.", "The remaining notes are on the crystal's structure and ground state.", "The crystal lies 128 meV per atom above another structure of this formula, one built by analogy with a form of InSe, in space group R3m."]}, "run_times": {"this_property": ["r²SCAN+rVV10 single point with band energies, 9 runs (16 atoms, 80 k-points): from 11 s (bands at 60 k-points) to 93 s (bands at 961 k-points) on 16 vCPUs, summing to 8.4 min.", "BoltzTraP2, band interpolation and Boltzmann transport, 5 runs (16 atoms, 4 bands): from 2 s (144 irreducible k-points) to 6 s (961 irreducible k-points) on 4 vCPUs (Intel Xeon), summing to 18 s.", "Together these used 2.3 vCPU-hours."]}}